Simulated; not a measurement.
{"formula": "HfMn6Ge6", "space_group": "P6/mmm", "property": "dilute substitutional solute", "of": {"solute": "Zn"}, "method": {"name": "r²SCAN supercell, relaxed in a fixed cell and corrected for its strain", "program": "dft", "known_error": "In pure non-magnetic metals, plain r²SCAN missed 22 measured heats of solution by 0.13 eV on average and up to 0.5, 32 changes of volume by 0.6 Å³ and up to 3.8, with transition metals' the worst, and 18 bindings with a vacancy by 0.07 eV and up to 0.2, and all three heats at saturation were 0.3 to 0.7 eV too high; no compound was checked; no magnet was checked in this functional."}, "notes": ["One atom of Zn took the place of one of Ge or Mn or Hf in an antiferromagnetic supercell of 104 atoms that repeats every 10.2 Å, and the atoms were relaxed in the fixed cell. Each of five unlike sites was calculated.", "An element's sites are numbered in the order in which the structure lists them.", "The values leave out spin–orbit coupling.", "The remaining notes are on the crystal's structure and ground state.", "r²SCAN can give a metal moments that are too large, or that the real one lacks, and can choose the wrong order."], "values": {"replaces": "Ge", "site": ["Ge", "2d", "1/3", "2/3", 0.5], "heat_of_solution_from_its_element_eV": 0.49, "chemical_potential_of_the_replaced_atom_for_that_heat_from_its_element_eV": 0.0, "heat_of_solution_at_saturation_eV": 0.53, "change_of_volume_Å3_per_solute_atom": 1.0}, "structure": {"cell": {"a": 5.092, "c": 8.13}, "sites": [["Hf", "1a", 0, 0, 0], ["Mn", "6i", 0.5, 0, 0.2492], ["Ge", "2c", "1/3", "2/3", 0], ["Ge", "2d", "1/3", "2/3", 0.5], ["Ge", "2e", 0, 0, 0.3387]], "relaxed_in": "r²SCAN", "starting_structure": "a calculated one from the Materials Project"}, "ground_state": {"method": "r²SCAN", "program": "dft", "energy_above_hull_meV_per_atom": 6, "magnetic_order": "antiferromagnetic"}, "notes_on_the_results": {"notes": ["Its heat of solution on Ge2 is 0.49 eV, counted from hcp Zn (space group P6_3/mmc). That is for the growth of the host that favours the solute most, with a chemical potential, counted from the element at 0 K, of 0.00 eV for Ge, in equilibrium with elemental Ge. The heat would be 0.67 eV on Ge1, 0.70 eV on Ge3, 0.99 eV on Mn and 1.36 eV on Hf, in the growth that favours each. At saturation the heat on Ge2 is 0.53 eV, with chemical potentials, counted from the elements at 0 K, of −0.03 eV for Zn and 0.00 eV for Ge, in equilibrium with elemental Ge, solid Mn₅Ge₃ from the Materials Project and solid MnZn₃ from the Materials Project. The higher the heat at saturation, the less dissolves.", "With the Zn on Ge2, relaxing moves the nearest atoms: 6 Mn by 0.04 Å outwards; 3 Ge by 0.07 Å inwards. The Zn stays on the site, and as nearest neighbours has 6 Mn at 2.55 Å and 3 Ge at 2.87 Å. By the cell's stress and the host's bulk modulus, each atom of Zn would swell the crystal by 1.0 Å³, or 7% of a mean atom's volume. The Zn has next to no moment.", "On Ge1 the Zn would change the volume by +0.4 Å³, and has 6 Mn at 2.53 Å, 3 Ge at 2.86 Å and 3 Hf at 2.96 Å. On Ge3 it would change the volume by +1.0 Å³, and has 7 Ge at 2.61 to 3.12 Å, 6 Mn at 2.71 Å and 1 Hf at 2.74 Å. On Mn it would change the volume by +5.5 Å³, and has 4 Mn at 2.54 Å and 6 Ge at 2.56 to 2.75 Å. On Hf it would change the volume by +0.5 Å³, and has 8 Ge at 2.67 to 2.96 Å and 12 Mn at 3.26 Å.", "No site between the atoms was calculated. Each cell was relaxed again after the Zn had been pushed 0.3 Å off its place, so that no symmetry could hold it. That gained no more than 0.02 eV. A lower form may still have been missed. Zero-point motion and the entropy of vibrations are left out."]}, "run_times": {"this_property": ["Choice of a supercell: 2 s on 16 vCPUs (AMD EPYC).", "r²SCAN single point (26 atoms, 576 k-points, spin-polarised): 2.2 min on 4 vCPUs (AMD EPYC 9R45).", "r²SCAN single point, 6 runs (spin-polarised): from 61 s (26 atoms, 576 k-points) to 8.9 min (104 atoms, 144 k-points) on 16 vCPUs (AMD EPYC), summing to 36 min.", "r²SCAN single point (104 atoms, 144 k-points, spin-polarised): 8.8 min on 32 vCPUs (Intel Xeon).", "r²SCAN relaxation in a fixed cell, 15 runs (104 atoms, 18 k-points, spin-polarised): from 2.4 min (4 steps) to 9.8 min (5 steps) on 16 vCPUs (AMD EPYC), summing to 75 min.", "Together these used 34 vCPU-hours.", "Its runs, timed or not, include those on the perfect crystal, but not any shared ones behind its elements' energies and its competing phases."]}}